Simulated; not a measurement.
{"formula": "NiScON", "space_group": "P4/mmm", "property": "lattice thermal conductivity", "of": {"temperature_K": 300}, "method": {"name": "the phonons' Boltzmann equation with three-phonon, four-phonon and isotope scattering but none by spins, and wave-like tunnelling between branches, on forces from r²SCAN", "program": "The DFT code, phono3py 4.13 and FourPhonon 1.3, with our own scripts for the force constants", "known_error": "In our test of r²SCAN near 300 K on 44 crystals that are bonded in three dimensions, it lay typically 13% above single crystals' measured values and 50% above polycrystals', and one in ten was off by a factor of 2. None of those was a metal or a magnet, or held hydrogen."}, "notes": ["The conductivity is a mean over directions, for the perfect lattice as it is at 0 K, whether or not that survives to this temperature.", "The force constants were fitted to the forces in 70 randomly displaced supercells, with Born charges found by perturbation theory with PBEsol+U, on the crystal as relaxed in that, with a U of 6.2 eV on Ni.", "The strongest bonds set the cubic forces' share, which says little of a loosely held atom.", "The carriers' medians are weighted by the heat that each mode carries, and that of the free path needn't be the product of the other two. These medians follow whichever modes still carry the heat, so more scattering can raise them.", "Branches are counted from the lowest at each wavevector.", "The phonons' mesh has 3,757 wavevectors, and a listed mode's share of the heat is that of all its equivalent wavevectors together. The modes nearest Γ also stand for the longer waves that the mesh misses, so their shares, and those of the lowest frequencies, depend on the mesh. The four-phonon rates are sampled at random, so the lifetime and share of a mode that is scattered mostly that way can be far off.", "Tunnelling between branches is in the conductivity, and is left out of the shares of the heat and of the medians.", "The grains' walls are taken to scatter every phonon. The values by axis within one grain include tunnelling.", "The crystal is taken as perfectly ordered, and any mixing of its elements on one kind of site, as in a solid solution, would usually lower the conductivity, and greatly if their masses differ widely.", "The heat capacity and the diffusivity too are the vibrations' alone.", "Wavevectors q are in the reciprocal axes of the conventional cell.", "The remaining notes are on the crystal's structure and ground state.", "r²SCAN can choose the wrong magnetic order, or give one to a crystal that really has none."], "caution": "The crystal's structure or ground state is in some doubt; see the notes after the results.", "values": {"conductivity_W_per_m_K": 23, "conductivity_by_axis_W_per_m_K": {"a": 23, "b": 23, "c": 22}, "isotopically_pure_conductivity_W_per_m_K": 23, "conductivity_in_100_nm_grains_W_per_m_K": 9.8, "conductivity_by_axis_within_one_100_nm_grain_W_per_m_K": {"a": 10, "b": 10, "c": 8.6}, "frequency_below_which_heat_is_carried_in_100_nm_grains_cm-1": {"50%": 203, "90%": 380}, "percent_of_heat_by_the_lowest_three_branches_in_100_nm_grains": 46, "lattice_thermal_diffusivity_mm2_per_s": 7.0, "isochoric_heat_capacity_MJ_per_m3_K": 3.21, "heat_carriers": {"median_free_path_nm": 200, "median_speed_km_per_s": 4.5, "median_lifetime_ps": 39, "percent_of_heat_capacity_that_carries_half_the_heat": 0.19}, "frequency_below_which_heat_is_carried_cm-1": {"50%": 72, "90%": 311}, "percent_of_heat_by_frequency_cm-1": {"0 to 50": 35, "50 to 100": 27, "100 to 150": 7, "150 to 200": 7, "200 to 250": 9, "250 to 300": 4, "300 to 350": 4, "350 to 400": 4, "over 400": 3}, "percent_of_heat_by_branch": {"1": 38, "2": 24, "3": 13, "4": 8, "5": 5, "6": 0, "7 to 12": 11}, "modes_that_carry_the_most_heat": [{"branch": 1, "at": "q = (1/17, 0, 0)", "equivalent_wavevectors": 4, "frequency_cm-1": 30, "speed_km_per_s": 4.7, "lifetime_ps": 710, "percent_of_heat": 14.0}, {"branch": 2, "at": "q = (0, 0, 1/13)", "equivalent_wavevectors": 2, "frequency_cm-1": 28, "speed_km_per_s": 4.5, "lifetime_ps": 720, "percent_of_heat": 6.3}, {"branch": 1, "at": "q = (0, 0, 1/13)", "equivalent_wavevectors": 2, "frequency_cm-1": 28, "speed_km_per_s": 4.5, "lifetime_ps": 720, "percent_of_heat": 6.3}, {"branch": 1, "at": "q = (1/17, 1/17, 0)", "equivalent_wavevectors": 4, "frequency_cm-1": 41, "speed_km_per_s": 4.5, "lifetime_ps": 290, "percent_of_heat": 4.5}, {"branch": 3, "at": "q = (1/17, 0, 1/13)", "equivalent_wavevectors": 8, "frequency_cm-1": 73, "speed_km_per_s": 8.1, "lifetime_ps": 40, "percent_of_heat": 3.9}, {"branch": 1, "at": "q = (1/17, 1/17, 1/13)", "equivalent_wavevectors": 8, "frequency_cm-1": 53, "speed_km_per_s": 4.7, "lifetime_ps": 100, "percent_of_heat": 3.0}, {"branch": 3, "at": "q = (1/17, 0, 0)", "equivalent_wavevectors": 4, "frequency_cm-1": 52, "speed_km_per_s": 7.9, "lifetime_ps": 40, "percent_of_heat": 2.2}, {"branch": 2, "at": "q = (1/17, 1/17, 0)", "equivalent_wavevectors": 4, "frequency_cm-1": 45, "speed_km_per_s": 4.8, "lifetime_ps": 120, "percent_of_heat": 2.1}], "heat_capacity_weighted_anharmonic_linewidth_percent_of_frequency": 3.4, "cubic_forces_at_classical_thermal_displacements_percent_of_harmonic": 15, "four_phonon_percent_of_heat_carrying_phonons_scattering": 16, "tunnelling_percent_of_conductivity": 1}, "structure": {"cell": {"a": 3.103, "c": 4.241}, "sites": [["Ni", "1a", 0, 0, 0], ["Sc", "1d", 0.5, 0.5, 0.5], ["O", "1c", 0.5, 0.5, 0], ["N", "1b", 0, 0, 0.5]], "relaxed_in": "r²SCAN", "starting_structure": "a calculated one from the Open Quantum Materials Database"}, "ground_state": {"method": "r²SCAN", "program": "dft", "energy_above_hull_meV_per_atom": 252, "magnetic_order": "antiferromagnetic"}, "notes_on_the_results": {"notes": ["The forces are those of the antiferromagnetic state that was calculated, at 0 K. Its spins then have less symmetry than the crystal, so the fit averages the force constants over their domains, and misses the harmonic forces by 1.6%. Heat that the spins carry is left out, and so is their scattering of phonons. That scattering would lower the lattice's part, above all where the spins are disordered. In our test at 300 K, MnF₂, MnO and MnTe, and NiO and Fe₂O₃ with a U, came out at 0.7 to 1.4 times their measured conductivities, but Cr₂O₃ at 3.4 times.", "The conductivity would be 22% higher without four-phonon scattering, and unchanged in the relaxation-time approximation.", "Our own correction for the longest sound waves, which phono3py's mesh samples poorly, gives 18% of the conductivity.", "By the fitted force constants, the lowest optical mode at Γ is 166 cm⁻¹, moving the atoms mostly perpendicular to c, with 51% of its kinetic energy on Ni and 43% on Sc; and the lowest mode of the waves that double the cell, at Z, is 133 cm⁻¹, moving the atoms mostly perpendicular to c, with 98% of its kinetic energy on Ni. A mode can be low because its atoms are heavy, so these shares needn't show which atom is held most loosely.", "A separate calculation of its harmonic spectrum, by frozen waves, found no imaginary mode at its own wavevectors.", "The remaining notes are on the crystal's structure and ground state.", "Without a U, the gap in r²SCAN of a compound with moments on an open d shell can be several times too narrow."]}, "run_times": {"this_property": ["Drawing of randomly displaced supercells: 1 s on 4 vCPUs (AMD EPYC).", "r²SCAN single point, 68 runs (spin-polarised): from 9 s (24 atoms, 3×3×3 k-mesh) to 35 s (40 atoms, 24 k-points) on 16 vCPUs, summing to 21 min.", "r²SCAN single point, 6 runs (24 atoms, spin-polarised): from 17 s (18 k-points) to 28 s (24 k-points) on 4 vCPUs (AMD EPYC), summing to 2.4 min.", "PBEsol+U single point, 2 runs (8 atoms, spin-polarised): 8 s (120 k-points) and 13 s (432 k-points) on 4 vCPUs (AMD EPYC).", "PBEsol+U relaxation (8 atoms, 240 k-points, spin-polarised, 5 steps): 17 s on 4 vCPUs (AMD EPYC).", "PBEsol+U single point with band energies (8 atoms, 432 k-points, bands at 247 k-points, spin-polarised): 11 s on 16 vCPUs (AMD EPYC).", "PBEsol+U single point with band energies (8 atoms, 432 k-points, bands at 4 k-points, spin-polarised): 12 s on 4 vCPUs (AMD EPYC).", "PBEsol+U DFPT permittivity and Born charges with their ground state (8 atoms, 250 k-points, 3,456-point k-mesh for the field's response in a reduced basis, 5,880-point k-mesh for the sum of the electric susceptibility, spin-polarised): 5.9 min on 32 vCPUs (AMD EPYC).", "phono3py and FourPhonon, phonon Boltzmann transport with three-phonon scattering and randomly sampled four-phonon processes, after a fit of force constants to given forces (4 atoms, 3,757 three-phonon q-points): 2.7 min on 16 vCPUs (AMD EPYC).", "Together these used 9.6 vCPU-hours."]}}